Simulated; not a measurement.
{"fragment": "HCl", "formula": "HCl", "covered_by": "Cl*, 8 in the cell, or 6.9 a nm²", "face": "NiSi(111)", "about": "Part of a network of reactions for the thermal atomic layer deposition of NiSi on itself. The slab was cut from the crystal at rev-vdW-DF2's lattice (a = 5.156, b = 3.364, c = 5.600 Å), and is 8.2 Å thick, with its lowest 57% of atoms held and Ni and Si outermost. In rev-vdW-DF2 it had the lowest surface energy, by only 1 to 3%, of 39 endings of 9 low-index faces that aren't polar, each in its smallest cell, at chemical potentials midway between those of the film's equilibria with its two neighbouring solids. In rev-vdW-DF2's tests of this slab with Cl, CO and an adatom, a finer k-mesh than the energies' moved an energy of adsorption by up to 0.01 eV (0.8%), a wider cell (where the site was the same) by 0.009 eV (0.7%), and more held layers by 0.03 eV (2.3%), where the percentages are of those energies' mean size.", "method": "Plane-wave PAW DFT in our DFT code. rev-vdW-DF2 made the structures and vibrations, from starts that learned potentials proposed, and r²SCAN+rVV10, optB88-vdW and RPBE are single points on those structures. optB88-vdW is close kin to rev-vdW-DF2, so their agreement shows little. RPBE has no dispersion, so it binds large fragments too weakly, to the slab and to each other. A star marks what is adsorbed. Energies are electronic, with no zero-point energy unless they say so. PET-MAD ran with D3 dispersion. The slab is Ni42Si48, with its lowest 51 atoms held, in a cell of 1.16 nm² by 25 Å, with a dipole correction. Its k-mesh is 2×2 shifted for structures and 3×3 shifted for energies, which are extrapolated from a Gaussian smearing of 0.2 eV. Each energy had a search for lower electronic states. rev-vdW-DF2's also tested for a magnet, and the other methods have spin only where it found one. In a bond or a structure the slab's atoms are marked (s) and the layer's (l), and z is from the slab's highest atom under the layer alone. Atoms count as bonded within 1.22 times the sum of their covalent radii plus 0.1 Å, and hollows of different stacking aren't told apart. Wavenumbers are with the slab held still, so by the reduced mass the stretch of a bond to one of its atoms is too low, by up to about half where that atom is much the lighter. The layer is held still too, so the stretch of a heavy atom's bond to one of its light atoms can be several times too low. The layer's copies are spectators, and whatever the equation names is added to them. Every structure has that same count, which stay whole on the slab but are arranged anew, and its energy is taken against the layer alone, as its own search arranged it, which needn't be the lowest way. What is added can squeeze the spectators into the rest of a small cell, which can cost more than on a wide face at this coverage. Only a metal atom that is added, bare or in a complex, may bond to spectators, and not if one of its ligands is their like. Any other bond to one counts as another species, and so as another step. Whether such a layer would form, or last at a process's temperature, isn't tested here.", "the_layer_alone_in_rev-vdW-DF2": {"copies_by_their_bonds": {"Cl to 1 Si": 6, "Cl to 1 Ni and 1 Si": 2}}, "known_errors": ["Against 9 binding energies of H, O and small molecules on Ru, Rh and Ir, derived from measurements, the mean absolute error was 0.33 eV (29% of the mean size) in rev-vdW-DF2, 0.49 (43%) in r²SCAN+rVV10, 0.33 (29%) in optB88-vdW and 0.29 (25%) in RPBE. In rev-vdW-DF2, all of them were too strong. RPBE's error is mostly that of NH₃ and two alkanes, which it binds too weakly or not at all. In rev-vdW-DF2, 7 differences between them of over 0.2 eV (0.61 on average) were 25% off, and 100% had the right sign. So rev-vdW-DF2 missed our pass mark (0.2 eV and 25%, with differences under 50% off and 85% right in sign). Trends between faces are barely tested. No measured case had a halogen, a precursor or a large ligand, or was on Mo or a compound.", "That check is of clean faces. Among spectators only two values were checked, water's binding among O on Ru and CO's barrier to burning among O on Rh (with 0.44 of a layer, against the measured 0.5), and the mean absolute error was 0.18 eV (20% of the mean size) in rev-vdW-DF2, 0.33 (37%) in r²SCAN+rVV10, 0.18 (21%) in optB88-vdW and 0.27 (30%) in RPBE. These are too few for a pass.", "A lower arrangement may exist. A fragment that is no step's reactant has seldom had such a start.", "Of 161 random states and tops on covered faces, a search twice as long from another seed found one lower by over 0.1 eV for 29 (18%), by 1.12 eV at most, and only a higher one for 25. It found one for 1 of the 2 that had none.", "In 14 random cases with no spin in the narrower cells, VASP's r²SCAN+rVV10 gave the saddles' heights over their two ends within 0.008 eV of this program's on average (1.0% of their mean size), and 0.04 eV at worst."], "search": "The learned potential PET-MAD relaxed 62 starts, and then 32 changes to the lowest. Some were set aside, as a spectator rose out of contact with the slab (17 starts); it broke up (2 starts). Another learned potential relaxed the lowest again. DFT relaxed 5 of the proposed structures.", "reaction": "HCl(g) → HCl*", "its_energy_eV": {"covered": {"rev-vdW-DF2": -0.27, "r²SCAN+rVV10": -0.3, "optB88-vdW": -0.33, "RPBE": 0.12, "range": "0.45 eV, 176% of their mean size (0.06 eV without RPBE)", "signs": "differ, but only by RPBE's"}, "clean": {"rev-vdW-DF2": -0.28, "r²SCAN+rVV10": -0.29, "optB88-vdW": -0.31, "RPBE": 0.04}}, "rise_from_the_clean_face_eV": {"rev-vdW-DF2": 0.01, "r²SCAN+rVV10": 0.0, "optB88-vdW": -0.03, "RPBE": 0.08, "range": "0.11 eV, of values near zero (0.04 eV without RPBE)", "signs": "too near zero to tell"}, "in_rev-vdW-DF2": {"bonded": "it lies clear of the slab", "bonded_on_the_clean_face": "no bond to the slab", "bonds_to_the_slab_Å": "none, and the nearest contact is 3.40 Å", "own_bonds_Å": {"Cl1–H2": 1.3}, "bader_charge_e": -0.02, "bader_charges_e": {"Cl1": -0.32, "H2": 0.3}, "work_function_eV": {"the_layer_alone": 5.57, "with_it": 5.66}, "wavenumbers_cm-1": "35 49 76 272 356 2664", "to_the_nearest_spectators_Å": ["H2–Cl(l) 2.36", "Cl1–Cl(l) 3.65", "Cl1–Cl(l) 3.74"], "structure_Å": "Cl1 0.00 0.00 3.16; H2 -1.28 0.05 2.90; Cl(l) -3.45 0.22 2.01; Cl(l) 1.78 -2.89 1.82; Cl(l) 3.56 0.07 2.04"}, "run_times": ["a search for a fragment's layers with the learned potential PET-MAD (106 atoms): 2,197 s on 16 vCPUs (AMD EPYC).", "anneals by molecular dynamics, and relaxations with a learned potential, and not DFT (98 atoms): 112 s on one shared H100.", "relaxations with a learned potential, and not DFT, 2 runs (98 to 100 atoms): 1 to 2 s each on one shared H100.", "rev-vdW-DF2 relaxation of a slab in our DFT code, 9 runs (98 to 100 atoms): 70 to 300 s each on 16 vCPUs (AMD EPYC, Intel Xeon).", "rev-vdW-DF2 single point on a slab in our DFT code, with a search for lower electronic states, 3 runs (98 to 100 atoms): 60 to 488 s each on 16 vCPUs (AMD EPYC, Intel Xeon).", "a search for a fragment's poses with the learned potential PET-MAD (92 atoms): 257 s on 16 vCPUs (AMD EPYC).", "a search for a fragment's poses among spectators with the learned potential PET-MAD (100 atoms): 391 s on 16 vCPUs (Intel Xeon).", "r²SCAN+rVV10 single point on a slab in our DFT code, with a search for lower electronic states, 2 runs (98 to 100 atoms): 278 to 298 s each on 16 vCPUs (AMD EPYC, Intel Xeon).", "optB88-vdW single point on a slab in our DFT code, with a search for lower electronic states, 2 runs (98 to 100 atoms): 72 to 86 s each on 16 vCPUs (AMD EPYC).", "RPBE single point on a slab in our DFT code, with a search for lower electronic states, 2 runs (98 to 100 atoms): 53 to 115 s each on 16 vCPUs (AMD EPYC, Intel Xeon).", "rev-vdW-DF2 force constants of an adsorbate by finite differences in our DFT code (100 atoms): 235 s on 16 vCPUs (AMD EPYC)."]}